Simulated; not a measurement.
{"formula": "Pd5SbTe", "space_group": "P4/mmm", "property": "Mössbauer parameters", "of": {"nucleus": "121Sb"}, "method": {"name": "r²SCAN", "program": "dft", "known_error": "In our tests its isomer shifts missed 16 measured ones by 0.5 mm/s on average, and its quadrupole couplings missed 83 measured ones of various elements, three of them Sb's, by 10% in the median."}, "notes": ["The parameters are for atoms at rest. Velocities are for the γ ray of 37.13 keV. The coupling is eQVzz, for the ground level's tabulated quadrupole moment Q of −543 mb (Stone, IAEA, INDC(NDS)-0833, 2021).", "The isomer shift is against InSb, from the density at the nucleus by a straight line that is fitted to the measured shifts of 16 sites. In our tests that line put InSb itself at +0.47 mm/s, and not at zero. How well it ranks similar crystals hasn't been tested.", "Spin–orbit coupling is left out, which can move the gradients at and beside Sb and Te. In our tests it moved some heavy elements' by next to nothing, and Bi's in Bi₂Se₃ by over half."], "values": {"sites": {"Sb": {"isomer_shift_mm_per_s": 1.41, "quadrupole_coupling_mm_per_s": 1.78, "Vzz_1e21_V_per_m2": -4.05, "asymmetry": 0, "Vzz_axis": "along c"}}}, "structure": {"cell": {"a": 4.246, "c": 6.937}, "sites": [["Pd", "1a", 0, 0, 0], ["Pd", "4i", 0, 0.5, 0.2623], ["Sb", "1c", 0.5, 0.5, 0], ["Te", "1b", 0, 0, 0.5]], "relaxed_in": "r²SCAN", "starting_structure": "a calculated one from the Alexandria database"}, "ground_state": {"method": "r²SCAN", "program": "dft", "energy_above_hull_meV_per_atom": 66, "magnetic_order": "none"}, "notes_on_the_results": {"notes": ["By Löwdin's projections, Sb's valence shell holds 1.58 s and 3.32 p electrons, of which the p orbital along the axis of Vzz holds 1.13 electrons, and the two across it 1.10 each on average. These counts move charge from anions to cations, so they compare only between sites with like neighbours, and to about 0.03 electron. In our tests an imbalance of under 0.2 electron followed the gradient poorly. In a few test crystals an s electron was worth about −19 mm/s of shift, and a p electron +1."]}, "run_times": {"this_property": ["r²SCAN single point with electric field gradients (7 atoms, 3,150 k-points): 17 s on 16 vCPUs (AMD EPYC).", "r²SCAN single point with electric field gradients (7 atoms, 1,452 k-points): 24 s on 4 vCPUs (AMD EPYC).", "r²SCAN single point (7 atoms, 640 k-points): 19 s on 4 vCPUs (AMD EPYC).", "Together these used 7.4 vCPU-minutes."]}}